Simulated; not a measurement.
{"formula": "VCrMnGe", "space_group": "F-43m", "property": "band gap", "method": {"name": "HSE06, without phonons or spin–orbit coupling", "program": "dft", "known_error": "In our tests HSE06 closed several narrow gaps, of up to 0.3 eV, and an optical one of 0.75 eV. A zero can also be false where the real crystal has a lower symmetry."}, "notes": ["The remaining notes are on the crystal's structure and ground state.", "r²SCAN puts the magnetic metals Cr, Fe and Co too low in energy beside many of their compounds, so one that has been made can seem unstable, most of all where that element is among its competing phases.", "r²SCAN can give a metal moments that are too large, or that the real one lacks, and can choose the wrong order."], "caution": "Some of these results are doubtful; see the notes after them.", "values": {"band_gap_eV": 0.0}, "structure": {"cell": {"a": 5.827}, "sites": [["V", "4a", 0, 0, 0], ["Cr", "4c", 0.25, 0.25, 0.25], ["Mn", "4d", 0.75, 0.75, 0.75], ["Ge", "4b", 0.5, 0.5, 0.5]], "relaxed_in": "r²SCAN", "starting_structure": "a calculated one from the Open Quantum Materials Database"}, "ground_state": {"method": "r²SCAN", "program": "dft", "energy_above_hull_meV_per_atom": 77, "band_gap_eV": 0.0, "magnetic_order": "ferrimagnetic"}, "notes_on_the_results": {"notes": ["Neither spin has a gap at the Fermi level in HSE06.", "The moments change markedly in HSE06: one on Mn is 3.43 μB, against 1.59 μB in r²SCAN.", "In a metal a hybrid usually overstates the moments of d electrons, so the larger moment needn't be the right one."]}, "run_times": {"this_property": ["HSE06 single point with band energies (4 atoms, 7×7×7 k-mesh, bands at 9 k-points, spin-polarised): 37 s on 16 vCPUs (Intel Xeon).", "HSE06 single point (4 atoms, 7×7×7 k-mesh, spin-polarised): 19 s on 16 vCPUs (Intel Xeon).", "Together these used 15 vCPU-minutes."]}}